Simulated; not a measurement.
{"formula": "SrMgGa3", "space_group": "I-4m2", "property": "surface energy and work function", "of": {"face": "(0 0 1)", "termination": "half a plane of Sr, with Ga at 1.27 Å beneath it as cut"}, "method": {"name": "r²SCAN on a slab", "program": "dft", "known_error": "In our r²SCAN tests, work functions were 0.2 eV too low on average and up to 0.7 (37 faces of 16 crystals), and five elements' mean surface energies within 21% of measurement; compounds' are untested."}, "notes": ["The surface stress is rough: in our test on one face of a metal, it went from 0.8 to 1.9 N/m with the mesh and the thickness.", "The cut leaves half of one plane on each side, and a face that ends in a whole plane can have very different values.", "The cut breaks 31.3 Sr–Ga (3.35 to 3.60 Å), 10.4 Sr–Mg (3.60 Å) and 5.2 Ga–Ga (2.54 Å) bonds per nm², for the two new faces together.", "The slab is bare and stoichiometric. A learned potential (PET-OMat) chose its cut and starting positions, from which r²SCAN relaxed it. A reconstruction may have been missed, and no other thickness was tried."], "structure": {"cell": {"a": 4.38, "c": 11.451}, "sites": [["Sr", "2a", 0, 0, 0], ["Mg", "2c", 0, 0.5, 0.25], ["Ga", "2d", 0, 0.5, 0.75], ["Ga", "4e", 0, 0, 0.3892]], "relaxed_in": "r²SCAN", "starting_structure": "a calculated one from the Open Quantum Materials Database", "slab": {"atoms": 30, "thickness_A": 17.2, "surface_cell": {"a": 6.19, "b": 6.19, "gamma": 90.0}}}, "values": {"surface_energy_J_per_m2": 1.05, "work_function_eV": 2.56, "tensile_surface_stress_averaged_over_directions_N_per_m": 1.2, "outer_atoms_move_out_from_slab_middle_A": {"Sr": -0.15}}, "ground_state": {"method": "r²SCAN", "program": "dft", "energy_above_hull_meV_per_atom": 0, "magnetic_order": "none"}, "notes_on_the_results": {"notes": ["Another cut of this face gives 1.09 J/m², as the mean of its two sides."]}, "run_times": {"this_property": ["The learned potential PET-OMat, first guess at the structure, which DFT may not use (5 atoms): 13 s on 4 vCPUs (AMD EPYC).", "The learned potential PET-OMat, screening and relaxations of candidate slabs, 3 runs (at most 112 atoms): from 24 s (1 face) to 2.8 min (12 faces) on 16 vCPUs (AMD EPYC), summing to 3.7 min.", "r²SCAN relaxation in a fixed cell, 5 runs (cell with vacuum): from 20 s (20 atoms, 81 k-points, 4 steps) to 2.1 min (40 atoms, 27 k-points, 6 steps) on 16 vCPUs, summing to 5.8 min.", "r²SCAN single point, 7 runs: from 37 s (10 atoms, 972 k-points) to 2.4 min (40 atoms, 65 k-points, cell with vacuum) on 16 vCPUs (Intel Xeon), summing to 9.2 min.", "r²SCAN single point, 3 runs (5 atoms): from 58 s (2,028 k-points) to 3.2 min (1,944 k-points) on 4 vCPUs (Intel Xeon), summing to 6.7 min.", "Together these used 5.5 vCPU-hours.", "These runs were for 5 cuts of its faces together."]}}